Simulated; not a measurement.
{"formula": "Rb3VO(CO3)(O2)2", "space_group": "Cm", "property": "relaxed structure and formation energy", "method": {"name": "r²SCAN", "program": "dft", "known_error": "On oxides and halides in our tests, it missed measured formation enthalpies by 0.07 eV per atom and volumes by 1% on average. Its competing phases and elements may have used any of our builds. Put on one zero, their energies agreed within 0.13 meV per atom in nine of ten, but about one magnetic run in fifty ended in another state."}, "notes": ["A learned potential took the relaxation's first steps, and DFT finished it. No distortion of lower symmetry was looked for, except any that an order of spins or orbitals brings, so the crystal may be unstable against one.", "The hull is built from a list of measured and predicted phases of these elements, in the same method. Most of those were relaxed by a learned potential and then loosely by DFT, which in a few left the potential's cell as it was.", "In our tests the cohesive energies of 22 transition metals missed by 0.4 eV per atom on average, and a compound carries its elements' errors in proportion.", "A label such as Rb1 counts that element's sites, in the structure's order.", "The formation energy is relative to bcc Rb, bcc V, graphite and O₂ molecules.", "Our list of phases has no other structure of this formula, so none was compared.", "In a chromate or an alkali metal's vanadate, the gap in r²SCAN can be too wide, as four were by 15 to 23% in our tests."], "values": {"formation_energy_eV_per_atom": -1.801, "energy_above_hull_meV_per_atom": 51, "cohesive_energy_eV_per_atom": 4.67, "band_gap_eV": 2.67, "gap_is_direct": false, "least_direct_gap_eV": 2.76, "density_g_per_cm3": 3.45, "volume_Å3_per_atom": 16.58, "magnetic_order": "none", "dimensions_of_bonding": 3, "is_polar": true, "nearest_neighbours_Å": {"C–O": 1.26, "O–O": 1.45, "V–O": 1.62, "Rb–O": 2.8}, "neighbours": {"Rb1": "9 O at 2.91 to 3.41 Å [2 more O at 4.00 Å]", "Rb2": "10 O (9 at 2.80 to 3.15 and 1 at 3.57 Å) [2 more O at 4.14 to 4.25 Å]", "V": "7 O (1 at 1.62, 5 at 1.86 to 2.03 and 1 at 2.29 Å)", "C": "3 O (1 at 1.26, 1 at 1.29 and 1 at 1.32 Å)", "O1": "1 V at 1.62 Å and 5 Rb (1 at 2.98, 2 at 3.08 and 2 at 3.57 Å)", "O2": "1 C at 1.29 Å, 1 V at 2.29 Å (C–O–V 87°) and 3 Rb (2 at 2.80 and 1 at 3.41 Å)", "O3": "1 C at 1.32 Å, 1 V at 2.03 Å (C–O–V 98°) and 3 Rb (2 at 3.02 and 1 at 3.17 Å)", "O4": "1 C at 1.26 Å and 4 Rb (3 at 2.91 and 1 at 3.14 Å)", "O5": "1 O at 1.45 Å, 1 V at 1.86 Å (O–O–V 70°) and 3 Rb (1 at 2.80, 1 at 2.85 and 1 at 2.97 Å)", "O6": "1 O at 1.45 Å, 1 V at 1.94 Å (O–O–V 65°) and 4 Rb at 2.95 to 3.15 Å"}, "shortest_distances_of_other_pairs_Å": {"Rb–C": 3.45, "Rb–V": 3.62, "Rb–Rb": 3.91}, "lowest_mixture_of_other_formulas": [{"formula": "Rb2CO3", "space_group": "P2_1/c", "share_of_atoms": 0.462, "formation_energy_eV_per_atom": -1.885, "structure_is_from": "the Materials Project"}, {"formula": "RbVO3", "space_group": "Pbcm", "share_of_atoms": 0.385, "formation_energy_eV_per_atom": -2.543, "structure_is_from": "the Materials Project"}, {"formula": "O2", "space_group": "C2/m", "share_of_atoms": 0.154, "formation_energy_eV_per_atom": -0.028, "structure_is_from": "the Materials Project"}], "energy_above_that_mixture_meV_per_atom": 51}, "structure": {"cell": {"a": 9.122, "b": 9.632, "c": 5.845, "beta": 122.93}, "sites": [["Rb", "2a", 0, 0, 0], ["Rb", "4b", 0.0328, 0.282, 0.5473], ["V", "2a", 0.4025, 0, 0.9114], ["C", "2a", 0.7346, 0, 0.252], ["O", "2a", 0.2982, 0, 0.581], ["O", "2a", 0.6387, 0, 0.3513], ["O", "2a", 0.6465, 0, 0.9827], ["O", "2a", 0.8986, 0, 0.3937], ["O", "4b", 0.2925, 0.1334, -0.0013], ["O", "4b", 0.4251, 0.199, 0.9722]], "relaxed_in": "r²SCAN", "before_relaxation": {"source": "a calculated one from the Open Quantum Materials Database", "space_group": "Cm", "cell": {"a": 9.088, "b": 9.491, "c": 5.769, "beta": 123.04}, "sites": [["Rb", "2a", 0, 0, 0], ["Rb", "4b", 0.0368, 0.281, 0.5545], ["V", "2a", 0.4058, 0, 0.9186], ["C", "2a", 0.7404, 0, 0.2569], ["O", "2a", 0.2962, 0, 0.5747], ["O", "2a", 0.6436, 0, 0.3588], ["O", "2a", 0.6511, 0, 0.9817], ["O", "2a", 0.9065, 0, 0.4039], ["O", "4b", 0.2945, 0.1372, 0.0097], ["O", "4b", 0.4263, 0.2047, 0.9761]]}}, "notes_on_the_results": {"notes": ["Through its 7 O, V shares an edge with 1 C. Through its 3 O, C shares an edge with 1 V. That count leaves out Rb.", "No moments survive from a start with parallel spins.", "The band gap is indirect, from the zone-boundary point k = (0, 1, 0) to the zone-boundary point k = (1, 0, −0.5). The least direct gap lies at the zone-boundary point k = (1, 0, −0.5). Here k is in the reciprocal axes of the conventional cell."]}, "run_times": {"relaxation_and_ground_state": ["r²SCAN single point, 2 runs (13 atoms): 19 s (45 k-points, spin-polarised) and 25 s (180 k-points) on 4 vCPUs (AMD EPYC).", "r²SCAN relaxation (13 atoms, 45 k-points, 9 steps): 28 s on 4 vCPUs (AMD EPYC).", "r²SCAN single point with band energies (13 atoms, 45 k-points, bands at 97 k-points): 10 s on 16 vCPUs (AMD EPYC).", "r²SCAN single point with band energies (13 atoms, 45 k-points, bands at 35 k-points): 14 s on 4 vCPUs (AMD EPYC).", "Together these used 8.4 vCPU-minutes."]}}